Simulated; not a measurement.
{"material": "amorphous SiO₂/largely crystalline HfO₂ with an oxide layer of 75% Sn and 25% Tc", "family": "dipole layers between amorphous silica and largely crystalline hafnia", "design": {"dopant": "Tc", "codopant": "Sn", "share": 75}, "added_cations_1e14_per_cm2": {"Sn": 5.44, "Tc": 1.81}, "method": "Learned potentials made this structure. NEP89 quenched the two films, and PET-MAD relaxed them, and then, with every mass set to 25 u, melted the middle of the stack at 5000 K, held it at 3200 K for 4.5 ps, cooled it to 1400 K in 9 ps and then to 100 K, and relaxed it. r²SCAN at 500 eV (PAW, Γ point, dipole correction) then relaxed it for up to 12 steps, towards 0.12 eV/Å. Atoms tagged 0 stayed where the potentials put them, and those tagged 2 moved as one body. The undoped stacks' and crystalline oxides' values were calculated beforehand in the DFT code, with the same PAW files. A threshold shift is the vacuum step of a blank, which is the same stack with a layer of HfO₂, less this stack's. In trials with Tc alone, no chain of bonds joined the silica to the hafnia in 8 of 11 cells. The shift of such a cell is that of two separate faces with the oxide between them, and not of a bonded gate stack.", "check_against_measurements": "This method missed its check: for six elements, differences between mean shifts were 0.32 V off, where 0.25 was allowed and predicting no change gives 0.44. That supports a large change's direction, and not its size. The other quantities are unchecked. No measured shift was compared for Sn. No measured shift was compared for Tc.", "limits": "There is no silicon channel, gate metal or fixed charge, and the layer was put at the interface by hand. The potentials have no explicit long-range electrostatics. PET-MAD's energies favour large dipoles more than r²SCAN's do, so it probably exaggerates differences between layers. The slab's free faces can set its gap. The melt's height is fixed by an assumed volume for each oxide, which the added thickness mostly repeats.", "note": "This is one small glass. Its step scatters from glass to glass by 0.6 to 1.2 V, depending on the layer, so only the mean of many is a prediction. A state's shares are as the DFT code divides it among the atoms, and another division would give other shares.", "zero_of_the_shifts": "The blank only adds HfO₂ to HfO₂, which should shift nothing, yet its vacuum step lies 0.26 ± 0.05 V from that of the stack with no layer, for an unknown cause. So the zero of these shifts is unsure by about that much, and those from the blank were mostly more negative than the measured ones.", "threshold_shift_of_all_cells_V": {"mean": 0.016, "standard_error": 0.079, "cells": 110, "mean_from_the_stack_with_no_layer": 0.303}, "r2SCAN": {"vacuum_step_hafnia_less_silica_eV": -1.182, "slab_gap_eV": 1.878, "highest_filled_state_shares": {"Si": 0.0, "O": 0.95, "Hf": 0.04, "Sn": 0.0, "Tc": 0.0}, "lowest_empty_state_shares": {"Si": 0.0, "O": 0.5, "Hf": 0.01, "Sn": 0.02, "Tc": 0.47}, "threshold_shift_V": -0.358, "largest_force_left_eV_per_angstrom": 0.205, "dopants": {"Sn": {"effective_coordination_number": 4.59, "oxygen_bond_angstrom": 1.996, "share_of_its_oxygens_on_Si": 0.36, "share_of_its_oxygens_on_Hf": 0.52}, "Tc": {"effective_coordination_number": 3.93, "oxygen_bond_angstrom": 1.712, "share_of_its_oxygens_on_Si": 0.0, "share_of_its_oxygens_on_Hf": 0.38}}, "Si_O_Si_bridges": 42, "oxygens_on_one_Si": 12, "O_O_bonds": 0}, "structure_from_the_learned_potentials": {"cell_angstrom": [10.5, 10.5, 31.0], "elements": "Si O Si O O O O Si Si Si O Si Si O O O O O Si O O O Si Si O O Si O O Si Si O Si O O O O O Si O O Si O O O O O Si Si O O O O Si Si O O O O O O Si Si O O O O Si O Si O O O Hf Hf O Hf Hf O Hf Hf O O O O O O O O O Hf Hf Hf O O O O O O O Hf Hf Hf Hf O O O O Hf O O O Hf O O Hf O O O O O Hf O O O O O Hf O O O O Hf O Hf Hf Hf Hf O O O O O Hf O O O Sn Tc O Sn Sn Tc O O Sn O Sn O O O O O O Sn O O O O O O", "tags": "111110010000110110011101010101100001001110000101001011000001110010111011222111211211211111222111121211121212111112122212112122121112111112111221111111111111111111111111111", "positions_angstrom": [[6.434, 6.842, 9.999], [9.426, 8.21, 13.97], [1.828, 4.66, 10.927], [4.14, 4.259, 17.57], [7.255, 0.327, 10.148], [4.228, 0.771, 6.327], [3.615, 0.023, 8.682], [10.159, 6.287, 10.429], [8.544, 1.323, 6.443], [1.654, 8.799, 6.947], [7.317, 7.693, 6.424], [6.32, 3.353, 6.479], [7.887, 4.5, 11.127], [7.435, 3.329, 10.122], [10.498, 6.438, 8.868], [6.864, 5.773, 11.138], [9.328, 4.927, 10.573], [3.289, 8.769, 6.778], [4.272, 9.977, 7.297], [6.732, 8.323, 10.516], [5.835, 2.043, 13.405], [8.166, 9.537, 12.325], [1.027, 1.058, 6.158], [5.971, 3.017, 9.539], [3.034, 5.487, 8.344], [5.241, 2.105, 10.678], [7.544, 6.204, 7.067], [9.332, 7.421, 11.24], [8.376, 9.32, 8.307], [6.478, 1.836, 14.911], [6.197, 6.422, 15.18], [3.107, 3.1, 7.453], [0.102, 6.146, 7.288], [7.594, 2.522, 5.894], [7.888, 10.376, 6.027], [0.438, 1.307, 12.449], [9.104, 5.886, 6.76], [1.35, 9.315, 8.489], [5.096, 1.334, 12.126], [9.798, 0.218, 10.185], [1.085, 6.088, 11.12], [2.081, 4.222, 7.988], [1.308, 1.248, 7.764], [0.946, 4.78, 6.981], [2.177, 1.953, 5.38], [1.452, 3.812, 12.202], [8.712, 1.345, 8.087], [6.915, 9.709, 11.275], [7.343, 9.203, 7.027], [6.665, 4.953, 6.486], [6.983, 0.284, 15.053], [1.139, 9.95, 5.9], [7.804, 2.728, 15.194], [4.079, 5.498, 9.573], [8.544, 0.18, 9.211], [5.803, 9.532, 7.419], [6.145, 2.661, 7.958], [0.892, 7.412, 6.639], [7.179, 6.339, 8.646], [7.972, 3.908, 12.602], [1.5, 3.872, 9.5], [0.471, 0.224, 11.287], [2.012, 0.276, 8.875], [4.918, 3.121, 5.642], [3.388, 5.064, 10.962], [10.025, 1.533, 5.798], [1.789, 0.585, 10.415], [9.502, 8.548, 12.395], [5.188, 4.39, 9.338], [3.613, 2.255, 6.153], [4.841, 6.903, 9.7], [0.396, 9.277, 12.011], [2.008, 9.538, 23.771], [9.014, 7.867, 24.901], [0.275, 5.43, 23.293], [0.198, 6.224, 21.271], [9.049, 2.503, 22.668], [0.248, 5.519, 19.304], [9.024, 4.441, 23.798], [3.888, 5.388, 19.342], [5.479, 7.608, 21.128], [7.265, 6.622, 25.029], [5.32, 6.703, 19.38], [7.325, 1.062, 22.542], [5.512, 1.475, 24.476], [2.319, 5.59, 15.906], [7.233, 6.196, 21.409], [5.42, 2.442, 16.042], [5.396, 3.92, 19.862], [3.572, 7.566, 17.258], [3.755, 0.139, 24.308], [7.256, 0.139, 24.32], [5.512, 7.875, 24.895], [3.844, 6.022, 21.37], [3.777, 3.444, 22.274], [3.759, 1.645, 18.74], [10.458, 7.694, 19.146], [3.767, 9.061, 25.611], [9.727, 0.225, 16.147], [9.015, 1.471, 24.491], [0.176, 0.183, 20.646], [1.862, 2.195, 18.76], [10.311, 9.151, 17.802], [3.775, 5.434, 23.291], [3.876, 8.776, 21.378], [2.014, 1.475, 24.473], [8.27, 6.517, 19.288], [2.003, 6.968, 23.094], [3.685, 0.248, 20.519], [3.642, 0.943, 22.482], [7.139, 4.38, 18.001], [5.516, 1.12, 20.897], [2.011, 2.55, 22.732], [5.525, 4.448, 23.788], [10.316, 5.298, 14.22], [0.254, 0.137, 24.318], [5.505, 6.967, 23.089], [3.764, 6.62, 25.032], [2.212, 6.598, 19.498], [0.26, 9.057, 25.62], [2.833, 2.88, 14.71], [7.448, 4.662, 20.018], [7.254, 9.06, 25.62], [1.945, 9.629, 20.161], [2.024, 4.445, 23.79], [0.265, 6.616, 25.038], [7.284, 3.576, 21.981], [7.28, 5.431, 23.291], [0.288, 3.531, 22.277], [0.394, 0.704, 18.677], [1.075, 2.437, 16.825], [5.514, 9.54, 23.759], [5.645, 2.768, 18.119], [0.085, 8.826, 21.598], [7.879, 9.027, 15.016], [8.976, 7.799, 20.857], [5.521, 2.444, 22.605], [2.011, 7.87, 24.9], [10.278, 2.547, 14.509], [9.05, 1.519, 20.812], [0.3, 1.031, 22.541], [9.017, 6.964, 23.093], [9.008, 9.534, 23.774], [1.91, 7.8, 21.094], [6.922, 1.401, 18.679], [5.08, 5.407, 14.635], [9.93, 5.582, 17.279], [0.554, 6.291, 15.723], [3.692, 9.231, 17.42], [4.586, 9.584, 18.924], [7.39, 0.417, 20.365], [8.729, 4.186, 14.331], [0.403, 1.394, 15.61], [2.077, 9.903, 17.417], [1.935, 1.642, 20.701], [7.933, 6.236, 17.346], [6.493, 7.793, 14.363], [2.085, 2.218, 13.042], [7.087, 8.913, 21.025], [1.753, 4.12, 19.17], [5.656, 10.303, 12.048], [9.024, 9.655, 19.661], [4.523, 9.832, 16.091], [1.593, 0.52, 14.789], [3.767, 4.305, 15.622], [7.714, 5.661, 15.278], [3.536, 1.148, 12.411], [9.36, 4.204, 19.886], [8.521, 8.336, 16.825], [6.115, 6.82, 16.75], [0.669, 8.104, 16.358]]}, "structure_after_r2SCAN": {"cell_angstrom": [10.5, 10.5, 31.0], "elements": "Si O Si O O O O Si Si Si O Si Si O O O O O Si O O O Si Si O O Si O O Si Si O Si O O O O O Si O O Si O O O O O Si Si O O O O Si Si O O O O O O Si Si O O O O Si O Si O O O Hf Hf O Hf Hf O Hf Hf O O O O O O O O O Hf Hf Hf O O O O O O O Hf Hf Hf Hf O O O O Hf O O O Hf O O Hf O O O O O Hf O O O O O Hf O O O O Hf O Hf Hf Hf Hf O O O O O Hf O O O Sn Tc O Sn Sn Tc O O Sn O Sn O O O O O O Sn O O O O O O", "tags": "111110010000110110011101010101100001001110000101001011000001110010111011222111211211211111222111121211121212111112122212112122121112111112111221111111111111111111111111111", "positions_angstrom": [[6.424, 6.86, 9.982], [9.076, 8.109, 13.94], [1.85, 4.72, 10.934], [3.753, 3.657, 17.725], [7.212, 0.378, 10.083], [4.228, 0.771, 6.327], [3.615, 0.023, 8.682], [10.177, 6.356, 10.443], [8.544, 1.323, 6.443], [1.654, 8.799, 6.947], [7.317, 7.693, 6.424], [6.32, 3.353, 6.479], [7.886, 4.544, 11.161], [7.476, 3.421, 10.081], [10.498, 6.438, 8.868], [6.871, 5.826, 11.152], [9.36, 5.003, 10.736], [3.289, 8.769, 6.778], [4.272, 9.977, 7.297], [6.706, 8.359, 10.446], [5.702, 1.924, 13.447], [8.043, 9.603, 12.256], [1.027, 1.058, 6.158], [6.007, 3.064, 9.528], [3.034, 5.487, 8.344], [5.276, 2.189, 10.694], [7.544, 6.204, 7.067], [9.366, 7.543, 11.19], [8.376, 9.32, 8.307], [6.211, 1.568, 14.966], [5.903, 6.043, 15.265], [3.107, 3.1, 7.453], [0.102, 6.146, 7.288], [7.594, 2.522, 5.894], [7.888, 10.376, 6.027], [0.346, 1.482, 12.326], [9.104, 5.886, 6.76], [1.35, 9.315, 8.489], [5.005, 1.356, 12.078], [9.767, 0.168, 10.205], [1.128, 6.167, 11.089], [2.081, 4.222, 7.988], [1.308, 1.248, 7.764], [0.946, 4.78, 6.981], [2.177, 1.953, 5.38], [1.501, 3.961, 12.281], [8.712, 1.345, 8.087], [6.822, 9.759, 11.192], [7.343, 9.203, 7.027], [6.665, 4.953, 6.486], [6.757, 0.036, 15.049], [1.139, 9.95, 5.9], [7.438, 2.554, 15.362], [4.09, 5.511, 9.558], [8.544, 0.18, 9.211], [5.803, 9.532, 7.419], [6.145, 2.661, 7.958], [0.892, 7.412, 6.639], [7.179, 6.339, 8.646], [7.847, 3.871, 12.611], [1.511, 3.895, 9.522], [0.413, 0.248, 11.317], [2.012, 0.276, 8.875], [4.918, 3.121, 5.642], [3.419, 5.078, 10.951], [10.025, 1.533, 5.798], [1.747, 0.505, 10.429], [9.343, 8.605, 12.422], [5.22, 4.432, 9.308], [3.613, 2.255, 6.153], [4.832, 6.924, 9.681], [0.245, 9.414, 12.232], [1.525, 8.854, 23.902], [8.531, 7.182, 25.032], [-0.208, 4.746, 23.424], [-0.251, 5.552, 21.412], [8.576, 1.829, 22.804], [-0.178, 4.792, 19.457], [8.541, 3.756, 23.929], [3.437, 4.675, 19.522], [4.986, 6.931, 21.257], [6.782, 5.937, 25.16], [4.795, 6.042, 19.487], [6.855, 0.396, 22.677], [5.029, 0.79, 24.606], [2.19, 5.213, 16.093], [6.747, 5.54, 21.543], [5.066, 2.045, 16.086], [4.998, 3.237, 19.997], [3.169, 7.382, 17.145], [3.272, -0.545, 24.439], [6.773, -0.546, 24.45], [5.029, 7.191, 25.025], [3.401, 5.33, 21.507], [3.292, 2.764, 22.393], [3.419, 1.09, 18.896], [9.994, 7.038, 19.364], [3.284, 8.377, 25.742], [9.361, -0.434, 16.127], [8.532, 0.786, 24.622], [-0.286, -0.484, 20.776], [1.458, 1.396, 18.745], [9.701, 8.525, 18.007], [3.292, 4.749, 23.422], [3.378, 8.097, 21.518], [1.531, 0.79, 24.604], [7.735, 5.926, 19.41], [1.52, 6.284, 23.225], [3.207, -0.439, 20.699], [3.116, 0.267, 22.619], [6.731, 3.771, 18.118], [5.03, 0.457, 21.073], [1.528, 1.867, 22.865], [5.042, 3.763, 23.919], [10.179, 4.766, 14.537], [-0.229, -0.548, 24.449], [5.022, 6.283, 23.22], [3.281, 5.935, 25.163], [1.743, 5.85, 19.614], [-0.223, 8.372, 25.75], [2.446, 2.572, 14.883], [6.977, 4.039, 20.142], [6.771, 8.375, 25.751], [1.479, 8.936, 20.235], [1.541, 3.76, 23.921], [-0.218, 5.932, 25.169], [6.806, 2.911, 22.124], [6.797, 4.747, 23.422], [-0.188, 2.858, 22.4], [-0.084, -0.082, 18.728], [0.54, 1.807, 16.863], [5.03, 8.855, 23.89], [5.202, 2.123, 18.251], [-0.385, 8.183, 21.752], [7.583, 8.727, 15.152], [8.493, 7.125, 21.014], [5.049, 1.793, 22.759], [1.528, 7.186, 25.031], [9.703, 1.903, 14.488], [8.578, 0.843, 20.938], [-0.16, 0.363, 22.664], [8.534, 6.279, 23.224], [8.525, 8.85, 23.905], [1.384, 7.124, 21.184], [6.478, 0.757, 18.838], [4.847, 4.972, 14.672], [9.556, 5.015, 17.457], [0.376, 5.766, 16.064], [3.549, 8.965, 17.507], [4.253, 8.994, 19.147], [6.892, -0.246, 20.531], [8.476, 3.867, 14.412], [-0.05, 0.822, 15.568], [2.092, 9.914, 17.385], [1.451, 0.937, 20.738], [7.504, 5.597, 17.471], [6.173, 7.474, 14.561], [1.968, 2.278, 13.047], [6.59, 8.245, 21.2], [1.236, 3.326, 19.17], [5.51, 10.316, 11.907], [8.514, 8.978, 19.84], [4.687, 9.507, 16.394], [1.214, 0.114, 14.723], [3.603, 3.878, 15.771], [7.475, 5.362, 15.348], [3.434, 1.292, 12.32], [8.873, 3.583, 20.07], [8.054, 7.861, 16.948], [5.71, 6.212, 16.865], [0.316, 7.602, 16.664]]}, "run_times": ["melt and quench of 2 cells with the learned potential PET-MAD, 64 runs (171 atoms): 4,347 to 7,940 s each on 4 vCPUs (AMD EPYC).", "r²SCAN relaxation, 126 runs (171 atoms): 133 to 1,594 s each on 16 vCPUs (AMD EPYC, Intel Xeon).", "HSE06 single point, 4 runs (171 atoms): 742 to 1,314 s each on 16 vCPUs (AMD EPYC)."]}